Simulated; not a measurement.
{"formula": "TaNb2W", "space_group": "F-43m", "property": "optical response and colour of a metal", "method": {"name": "r²SCAN", "program": "dft", "known_error": "In our tests on 21 metals, its reflectance near 633 nm missed the measured one by 4 percentage points in the median, but by 19 to 28 in copper, TiN and AuAl₂, and in an earlier test by 38 in VN."}, "notes": ["The spectrum is that of independent particles, without local fields or spin–orbit coupling. The free electrons' damping isn't calculated, but taken as 0.1 eV. The transitions between bands are smeared by 0.1 eV, and their lifetimes, which would smooth peaks and dips, are left out.", "A reflectance is a flat surface's at normal incidence, and the colour is that of its mirror reflection in daylight. They and ε are means over polarisations. The film is free-standing and has that mean ε, and the sunlight is AM1.5G. The sphere is far smaller than the wavelength, and a value for a range is a mean over photon energy.", "The lowest plasmon is taken as the first energy at which ε₁ rises through zero with an ε₂ under 2, or under 5 if that zero is sharp. The strongest peak of energy loss can lie far higher. Over 8 eV ε₁ often grazes zero, so the plasmon can be many eV wide, and another zero could have counted. Its energy hasn't been tested against measurement."], "structure": {"cell": {"a": 6.523}, "sites": [["Ta", "4a", 0, 0, 0], ["Nb", "4b", 0.5, 0.5, 0.5], ["Nb", "4c", 0.25, 0.25, 0.25], ["W", "4d", 0.75, 0.75, 0.75]], "relaxed_in": "r²SCAN", "starting_structure": "a calculated one from the Open Quantum Materials Database"}, "values": {"unscreened_plasma_energy_of_free_electrons_eV": 8.43, "lowest_plasmon_eV": 14.23, "interband_onset_eV": null, "reflectance_percent": {"450 nm": 52, "550 nm": 52, "633 nm": 54, "650 nm": 55}, "permittivity_at_633_nm": {"ε1": -2.0, "ε2": 17}, "interband_ε2": {"0.5 eV": 31, "0.75 eV": 12, "1 eV": 8.2, "1.25 eV": 10, "1.5 eV": 14, "2 eV": 16, "3 eV": 20, "5 eV": 24}, "plasmonic_quality_−ε1/ε2_at_633_nm": 0.12, "colour_CIELAB": {"L*": 77, "a*": 0, "b*": 0, "C*": 0}, "sunlight_absorbed_by_an_opaque_piece_percent": 33, "daylight_through_a_10_nm_film_percent": 23, "absorption_of_a_small_sphere_in_water_um2_per_um3": {"400 to 700 nm": 13, "700 to 1350 nm": 5.0}, "mean_interband_ε2_from_800_to_2500_nm": 13}, "ground_state": {"method": "r²SCAN", "program": "dft", "energy_above_hull_meV_per_atom": 20, "magnetic_order": "none"}, "notes_on_the_results": {"notes": ["The mean ε₁ first rises through zero at 2.06 eV, but with an ε₂ of 17 that is too damped to count as a plasmon. The lowest zero that is sharp, or has little loss, is the plasmon at 14.23 eV.", "Up to 8 eV, the mean ε₂ of the transitions between bands has local peaks of 20 at 3.1 eV and 24 at 5.0 eV. It is already over 1 at 0.3 eV, the lowest energy that is looked at, so no onset is given. A clear window, in which it stays under 1 just above the plasmon, is looked for only where the plasmon lies under 5 eV.", "Between 0.5 and 5 eV, a small sphere of it in water absorbs with its most prominent peak at 4.04 eV, where its cross-section for each volume is 30 μm² per μm³ and ε is 0.91 + 13i. The sphere's plasmon needs ε₁ near −3.5 and a small ε₂."]}, "run_times": {"this_property": ["r²SCAN single point with independent-particle optics (4 atoms, 1,024 k-points, 70 bands, k·p interpolation between the k-points): 27 s on 4 vCPUs (AMD EPYC)."]}}